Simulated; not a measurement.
{"formula": "Zr8Fe2Rh", "space_group": "C2/m", "property": "altermagnetism and spin splitting", "method": {"name": "r²SCAN", "program": "dft", "known_error": "Its classing of a given order agreed with a second analysis for all 137 antiferromagnets in our tests, so it is as sure as the calculated order and structure."}, "notes": ["In the calculated order, spins are opposed in all of the Fe–Fe pairs at 4.08 Å and in none at 4.69 Å. The real crystal's pattern can be another.", "The remaining notes are on the crystal's structure and ground state.", "r²SCAN puts the magnetic metals Cr, Fe and Co too low in energy beside many of their compounds, so one that has been made can seem unstable, most of all where that element is among its competing phases.", "r²SCAN can give a metal moments that are too large, or that the real one lacks, and can choose the wrong order."], "values": {"is_altermagnet": false, "largest_spin_moment_within_a_sphere_μB": 1.06}, "structure": {"cell": {"a": 16.553, "b": 4.692, "c": 5.984, "beta": 110.15}, "sites": [["Zr", "4i", 0.0941, 0, 0.4836], ["Zr", "4i", 0.1778, 0, 0.0214], ["Zr", "4i", 0.2997, 0, 0.6549], ["Zr", "4i", 0.4696, 0, 0.2242], ["Fe", "4i", 0.3334, 0, 0.2546], ["Rh", "2a", 0, 0, 0]], "relaxed_in": "r²SCAN", "starting_structure": "a calculated one from the Alexandria database"}, "ground_state": {"method": "r²SCAN", "program": "dft", "energy_above_hull_meV_per_atom": 113, "magnetic_order": "antiferromagnetic"}, "notes_on_the_results": {"notes": ["It isn't an altermagnet, since a translation takes one spin's atoms to the other's, which makes the two spins' bands the same at every k-point. None of the orders that were searched is one."]}}